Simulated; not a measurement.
{"formula": "BaAu3Sn", "space_group": "P4/nmm", "property": "relaxed structure and formation energy", "method": {"name": "r²SCAN", "program": "dft", "known_error": "On alloys and other crystals with few anions or none in our tests, it missed measured formation enthalpies by 0.05 eV per atom and volumes by 1.5% on average. Its competing phases and elements may have used any of our builds. Put on one zero, their energies agreed within 0.13 meV per atom in nine of ten, but about one magnetic run in fifty ended in another state."}, "notes": ["The values with spin–orbit coupling rest on a further run, with no atom moved. All the others leave it out.", "The hull is built from a list of measured and predicted phases of these elements, in the same method. Most of those were relaxed by a learned potential and then loosely by DFT, which in a few left the potential's cell as it was.", "In our tests the cohesive energies of 22 transition metals missed by 0.4 eV per atom on average, and a compound carries its elements' errors in proportion.", "The states at the Fermi level are averaged over about 0.1 eV.", "A label such as Au1 counts that element's sites, in the structure's order.", "The formation energy is relative to bcc Ba, fcc Au and grey Sn.", "r²SCAN puts grey tin, the reference for Sn, about 0.1 eV per atom too far below white tin, the metal (against the real difference in Mehl et al., arXiv:2010.07168). So a metal's formation energy can be about 0.1 eV too high for each Sn atom, as our fit to measured intermetallics also finds, with a wide scatter. That changes its energy above the hull only where elemental Sn is a competing phase."], "structure": {"origin_choice": 2, "cell": {"a": 6.732, "c": 5.676}, "sites": [["Ba", "2a", 0.75, 0.25, 0], ["Au", "2c", 0.25, 0.25, 0.2086], ["Au", "4e", 0, 0, 0.5], ["Sn", "2c", 0.25, 0.25, 0.7365]], "relaxed_in": "r²SCAN", "before_relaxation": {"source": "a guess, made by putting other elements into a structure that a learned potential had relaxed, and scaling its cell", "space_group": "P4/nmm", "origin_choice": 2, "cell": {"a": 6.739, "c": 5.652}, "sites": [["Ba", "2a", 0.75, 0.25, 0], ["Au", "2c", 0.25, 0.25, 0.1554], ["Au", "4e", 0, 0, 0.5], ["Sn", "2c", 0.25, 0.25, 0.7002]]}}, "values": {"formation_energy_eV_per_atom": -0.583, "energy_above_hull_meV_per_atom": 13, "cohesive_energy_eV_per_atom": 3.7, "band_gap_eV": 0.0, "states_at_fermi_level_per_eV_per_atom": 0.47, "unenhanced_sommerfeld_coefficient_mJ_per_K2_per_mol_of_atoms": 1.11, "density_g_per_cm3": 10.93, "volume_Å3_per_atom": 25.72, "magnetic_order": "none", "formation_energy_with_spin_orbit_eV_per_atom": -0.576, "band_gap_with_spin_orbit_eV": 0.0, "states_at_fermi_level_with_spin_orbit_per_eV_per_atom": 0.45, "dimensions_of_bonding": 3, "is_polar": false, "nearest_neighbours_Å": {"Au–Sn": 2.68, "Ba–Au": 3.57}, "neighbours": {"Ba": "12 Au (4 at 3.57 and 8 at 3.70 Å) and 4 Sn at 3.68 Å", "Au1": "2 Sn at 2.68 and 3.00 Å, 4 Au at 2.90 Å and 4 Ba at 3.57 Å", "Au2": "2 Sn at 2.73 Å, 6 Au (2 at 2.90 and 4 at 3.37 Å) and 4 Ba at 3.70 Å", "Sn": "6 Au (1 at 2.68, 4 at 2.73 and 1 at 3.00 Å) and 4 Ba at 3.68 Å"}, "lowest_mixture_of_other_formulas": [{"formula": "BaAu2Sn2", "space_group": "P4/nmm", "share_of_atoms": 0.5, "formation_energy_eV_per_atom": -0.641}, {"formula": "BaAu5", "space_group": "P6/mmm", "share_of_atoms": 0.4, "formation_energy_eV_per_atom": -0.486, "structure_is_from": "the Materials Project"}, {"formula": "BaAu2", "space_group": "P6/mmm", "share_of_atoms": 0.1, "formation_energy_eV_per_atom": -0.816, "structure_is_from": "the Materials Project"}], "energy_above_that_mixture_meV_per_atom": 13}, "notes_on_the_results": {"notes": ["DFT reaches this structure both by itself and after a learned potential has taken the relaxation's first steps. No distortion of lower symmetry was looked for, except any that an order of spins or orbitals brings, so the crystal may be unstable against one.", "Another structure of this formula, one built by analogy with a form of BaAu₃Ge, in space group I4mm, lies 3 meV per atom above the crystal, which counts as a tie, and has nearly the same volume.", "No lower state came from starting with parallel spins."]}, "run_times": {"relaxation_and_ground_state": ["The learned potential PET-MAD, first guess at the structure, which DFT may not use (10 atoms): 11 s on 4 vCPUs (Intel Xeon).", "r²SCAN single point, 6 runs (10 atoms): from 10 s (128 k-points, light settings) to 39 s (128 k-points, spin-polarised, light settings) on 4 vCPUs (Intel Xeon), summing to 1.9 min.", "r²SCAN relaxation, 2 runs (10 atoms, 5 steps): 9 s (360 k-points) and 17 s (144 k-points) on 16 vCPUs.", "r²SCAN relaxation (10 atoms, 54 k-points, 5 steps): 11 s on 4 vCPUs (Intel Xeon).", "r²SCAN single point with band energies (10 atoms, 160 k-points, bands at 108 k-points): 22 s on 16 vCPUs (Intel Xeon).", "r²SCAN single point with density of states (10 atoms, 5×5×5 k-mesh, 10×10×10 k-mesh for the density of states): 7 s on 16 vCPUs (AMD EPYC).", "r²SCAN+SOC single point with density of states (10 atoms, 5×5×5 k-mesh, 10×10×10 k-mesh for the density of states): 31 s on 16 vCPUs (AMD EPYC).", "Together these used 32 vCPU-minutes."]}}